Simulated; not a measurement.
{"material": "amorphous In₈₄Zn₁₆ oxide", "family": "amorphous oxide semiconductors", "design": {"base": "In", "second": "Zn", "second_percent": 16, "third": null, "third_percent": 0, "fourth": null, "fourth_percent": 0}, "nominal_atomic_percent": {"In": 34.71, "O": 58.68, "Zn": 6.61}, "method": "One cell of this glass, which learned potentials quenched from the melt and DFT then relaxed. One cell's values scatter about the glass's. Springs kept the hot anions from pairing. So fast a quench leaves more disorder than a real glass has, and the composition may really crystallise or unmix. VASP then calculated the cells in r²SCAN+rVV10 at one k-point, without spin. A cell counts as relaxed if no force is over 0.15 eV/Å. A learned potential proposes how the ions follow a strain or a field, and directions in which it slides are pinned. That can leave one cell's modulus a fifth too high. The moduli are Voigt's averages, an upper bound. Neighbours are counted within 1.32 times the cation's usual distance to its three nearest anions, and their means are over the cations. The mean bond length averages each kind of bond's median. The formation energy is from the elements' crystals and molecules, whose runs had their own cutoff and k-meshes, with no correction. The electrons' responses are plain r²SCAN's. The spectrum is of independent electrons on a finer mesh, with the empty bands raised by HSE06's shift. Tauc's line is fitted where α is 30,000 to 200,000 per cm, and no gap is given where it ends well below the cells' lowest transitions. The index is at 633 nm, from ε∞ in a finite field, with that spectrum's dispersion.", "check_against_measurements": {"summary": "Against measurements on dense films and bulk glasses of oxides and oxynitrides, this method's mean error, and its root-mean-square error in a change, were: density 1% low and 5% (45 cases); Young's modulus 18% low and 21% (29 cases); index 1% high and 3% (34 cases); dielectric constant κ 3% low and 37% (76 cases); Tauc gap 13% low and 23% (31 cases, and 1 with no value). Over amorphous materials of all sorts, they were 1% high and 2% for 50 bond lengths, and 1% high and 13% for 53 coordination numbers. No formation energy or thermal conductivity was compared.", "properties": {"density": {"bar": "met", "least_change_taken_as_resolved": "12%"}, "Young's modulus": {"bar": "missed, with an error in a change of 21% (23% among films), against a bar of 11% and 64% for predicting no change", "least_change_taken_as_resolved": "26%"}, "refractive index": {"bar": "missed, with an error in a change of 4.1% among films, against a bar of 3.5% and 19% for predicting no change", "least_change_taken_as_resolved": "7%"}, "dielectric constant κ": {"bar": "missed, with an error in a change of 37% (45% among films), against a bar of 15% and 90% for predicting no change", "least_change_taken_as_resolved": "57%"}, "mean bond length": {"bar": "missed, with an error in a change of 2.7% among films, against a bar of 2% and 22% for predicting no change", "least_change_taken_as_resolved": "4%"}, "mean coordination number": {"bar": "missed, with an error in a change of 13% (15% among films), against a bar of 10% and 69% for predicting no change", "least_change_taken_as_resolved": "17%"}}}, "atoms_in_the_cell": {"In": 34, "O": 57, "Zn": 6}, "density_g_per_cm3": 6.641, "youngs_modulus_gpa": 97.285, "mean_coordination": 5.2, "mean_bond_length_angstrom": 2.122, "formation_energy_ev_per_atom": -1.731, "bulk_modulus_gpa": 106.053, "shear_modulus_gpa": 36.109, "failures": [], "structure_from_the_learned_potential": {"cubic_cell_side_angstrom": 10.975, "positions_angstrom": {"In": [[8.381, 1.671, 9.277], [3.901, 6.464, 0.23], [7.215, 0.376, 2.843], [9.095, 2.912, 4.913], [3.009, 3.549, 10.297], [6.238, 10.381, 8.239], [10.182, 0.947, 1.877], [9.515, 8.343, 8.55], [0.678, 8.935, 0.173], [0.871, 8.825, 6.282], [5.512, 9.383, 4.99], [8.534, 4.061, 2.072], [5.962, 4.4, 6.575], [10.668, 3.353, 10.469], [2.205, 6.888, 3.032], [5.401, 3.836, 2.297], [3.424, 6.766, 6.358], [9.019, 5.145, 7.873], [0.828, 0.719, 4.908], [0.768, 3.348, 7.357], [0.618, 0.399, 8.385], [4.108, 9.385, 1.68], [6.469, 7.284, 7.923], [7.944, 9.543, 0.35], [8.846, 10.543, 6.144], [6.341, 4.579, 10.056], [5.275, 1.136, 10.902], [3.451, 9.265, 9.153], [3.177, 3.81, 5.117], [0.119, 5.793, 5.199], [6.563, 7.185, 2.08], [9.91, 8.515, 3.035], [3.505, 1.22, 7.314], [1.209, 6.345, 8.584]], "O": [[8.611, 2.012, 2.976], [5.782, 1.533, 1.994], [1.865, 5.191, 6.707], [8.89, 10.261, 2.196], [5.966, 6.421, 0.213], [6.917, 3.66, 0.836], [5.499, 8.666, 9.22], [10.043, 4.243, 3.578], [3.806, 4.561, 1.118], [9.615, 9.693, 10.181], [0.692, 10.566, 1.407], [2.144, 2.263, 8.609], [7.863, 3.677, 8.862], [10.694, 9.786, 4.681], [9.891, 4.833, 0.711], [9.604, 7.001, 4.386], [2.37, 8.021, 7.809], [3.622, 0.375, 1.03], [2.71, 5.536, 9.753], [5.474, 5.47, 8.343], [10.394, 2.026, 8.635], [10.909, 4.666, 8.868], [4.937, 2.918, 9.928], [7.041, 0.243, 10.185], [4.525, 5.361, 5.318], [1.436, 2.684, 0.435], [3.99, 2.861, 3.482], [7.529, 5.895, 6.512], [1.856, 10.815, 6.648], [0.004, 7.373, 9.98], [2.997, 8.403, 0.072], [4.617, 2.757, 6.501], [7.178, 10.836, 4.826], [1.713, 5.004, 3.803], [10.696, 7.088, 7.123], [10.104, 4.24, 6.296], [5.04, 8.031, 6.482], [1.88, 7.487, 5.013], [5.071, 10.947, 6.461], [6.783, 8.028, 3.966], [4.079, 7.337, 2.309], [10.419, 9.904, 7.461], [4.129, 10.224, 3.615], [8.574, 7.678, 1.337], [7.118, 3.083, 5.41], [0.759, 1.705, 3.092], [0.647, 7.77, 2.021], [8.329, 6.676, 9.193], [7.621, 0.836, 7.491], [9.366, 1.903, 0.213], [6.213, 9.482, 1.52], [10.006, 1.299, 5.795], [7.766, 8.997, 7.384], [4.351, 0.218, 9.063], [6.976, 5.255, 3.077], [1.816, 2.4, 5.785], [1.668, 10.372, 9.798]], "Zn": [[1.849, 0.763, 0.413], [4.05, 1.066, 2.968], [0.813, 3.579, 2.895], [6.286, 1.463, 5.982], [7.731, 6.504, 4.693], [9.445, 6.529, 0.005]]}}, "structure_relaxed_by_dft": {"cubic_cell_side_angstrom": 10.92, "positions_angstrom": {"In": [[8.333, 1.674, 9.241], [3.922, 6.482, 0.175], [7.151, 0.357, 2.828], [9.089, 2.867, 4.868], [2.997, 3.569, 10.271], [6.19, 10.345, 8.221], [10.138, 0.936, 1.931], [9.437, 8.296, 8.521], [0.683, 8.882, 0.182], [0.831, 8.711, 6.224], [5.467, 9.348, 4.982], [8.509, 4.045, 2.079], [5.946, 4.383, 6.523], [10.609, 3.338, 10.417], [2.254, 6.815, 2.978], [5.367, 3.836, 2.302], [3.408, 6.707, 6.32], [9.012, 5.166, 7.786], [0.87, 0.668, 4.908], [0.766, 3.31, 7.336], [0.559, 0.345, 8.343], [4.059, 9.377, 1.67], [6.414, 7.253, 7.899], [7.909, 9.511, 0.348], [8.788, 10.483, 6.105], [6.356, 4.58, 9.996], [5.248, 1.172, 10.882], [3.401, 9.248, 9.083], [3.146, 3.789, 5.106], [0.119, 5.653, 5.022], [6.509, 7.175, 2.081], [9.868, 8.451, 3.003], [3.466, 1.239, 7.306], [1.184, 6.312, 8.527]], "O": [[8.551, 1.986, 2.965], [5.726, 1.557, 2.031], [1.875, 5.119, 6.639], [8.845, 10.2, 2.202], [5.978, 6.408, 0.192], [6.891, 3.642, 0.84], [5.432, 8.622, 9.197], [10.109, 4.147, 3.493], [3.777, 4.606, 1.128], [9.57, 9.688, 10.109], [0.694, 10.493, 1.437], [2.133, 2.291, 8.671], [7.87, 3.686, 8.811], [10.631, 9.704, 4.645], [9.827, 4.816, 0.691], [9.556, 6.914, 4.322], [2.331, 7.971, 7.757], [3.58, 0.419, 1.037], [2.687, 5.542, 9.702], [5.412, 5.442, 8.293], [10.343, 2.008, 8.588], [10.857, 4.639, 8.825], [4.925, 2.942, 9.889], [7.001, 0.261, 10.161], [4.523, 5.336, 5.24], [1.406, 2.779, 0.597], [3.875, 2.882, 3.421], [7.485, 5.888, 6.48], [1.852, 10.702, 6.662], [10.904, 7.343, 9.928], [2.965, 8.386, 0.07], [4.608, 2.751, 6.47], [7.125, 10.797, 4.817], [1.753, 4.932, 3.709], [10.58, 6.992, 7.091], [10.072, 4.19, 6.234], [4.997, 7.985, 6.456], [1.879, 7.41, 4.955], [5.014, 10.887, 6.451], [6.764, 8.027, 3.958], [4.13, 7.327, 2.283], [10.343, 9.804, 7.403], [4.064, 10.179, 3.62], [8.525, 7.653, 1.33], [7.111, 3.076, 5.368], [0.795, 1.668, 3.129], [0.666, 7.693, 2.005], [8.247, 6.636, 9.158], [7.582, 0.839, 7.46], [9.356, 1.864, 0.226], [6.168, 9.481, 1.518], [9.989, 1.262, 5.783], [7.695, 8.956, 7.352], [4.321, 0.247, 9.05], [6.949, 5.249, 3.07], [1.878, 2.31, 5.845], [1.641, 10.345, 9.776]], "Zn": [[1.805, 0.799, 0.439], [3.979, 1.077, 2.987], [1.001, 3.513, 2.606], [6.245, 1.465, 5.957], [7.679, 6.462, 4.659], [9.368, 6.498, 10.919]]}}, "run_times": ["melt and quench on the learned potential PET-MAD-S 1.6 (with VASP's single points, to correct its pressure), 6 runs (97 to 99 atoms): 2,306 to 5,803 s each on 16 vCPUs (AMD EPYC, Intel Xeon).", "r²SCAN+rVV10 relaxation in VASP, 6 runs (97 to 99 atoms): 1,176 to 9,926 s each on 16 vCPUs (AMD EPYC, Intel Xeon).", "r²SCAN response to a field in VASP, 4 runs (97 to 99 atoms): 1,657 to 3,295 s each on 16 vCPUs (AMD EPYC, Intel Xeon).", "r²SCAN+rVV10 force constants in VASP, 4 runs (97 to 99 atoms): 1,352 to 2,755 s each on 16 vCPUs (AMD EPYC, Intel Xeon).", "r²SCAN+rVV10 elastic constants in VASP, 6 runs (97 to 99 atoms): 2,232 to 4,121 s each on 16 vCPUs (AMD EPYC, Intel Xeon).", "HSE06 levels in VASP, 4 runs (97 to 99 atoms): 198 to 373 s each on 16 vCPUs (AMD EPYC, Intel Xeon).", "r²SCAN optical spectrum in VASP, 4 runs (97 to 99 atoms): 1,953 to 2,396 s each on 16 vCPUs (AMD EPYC, Intel Xeon)."]}